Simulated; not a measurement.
{"formula": "Cs2NaFeCl6", "space_group": "Fm-3m", "property": "phonon spectrum", "method": {"name": "harmonic phonons by finite displacements in r²SCAN+U+rVV10", "program": "The DFT code for the forces and phonopy 4.13 for the interpolation, with our own scripts for the force constants and sums", "known_error": "In our tests of r²SCAN on magnetic insulators, mostly with a U, the highest optical frequency at Γ, without any longitudinal shift, was typically 1% from the measured one and at worst 35% (17 crystals), and the entropy, which lacks the spins' part, up to 22% too low (4)."}, "notes": ["The force constants are from frozen waves at 4 distinct wavevectors, on a superlattice that is at least 14 Å across.", "Its magnetic state has less symmetry than its space group, as has any distortion that comes with it, which can split modes, and where it makes two kinds of one named point, the softer is listed.", "The LO–TO splitting is from Born charges and ε∞ found by perturbation theory with PBEsol+U, on the crystal as relaxed in PBEsol+U, with a U of 3.5 eV on Fe, so the longitudinal modes and the highest frequency are less sure than the rest.", "The optical frequencies at Γ are without the shift of the longitudinal modes.", "The sums over the modes are given whether or not the crystal survives to each temperature, and leave out anharmonicity, thermal expansion and the spins' part.", "An instability between the calculated wavevectors could be missed, as could a weak one to a uniform strain.", "The Debye temperature is that of a Debye spectrum with the same mean frequency, and can lie far from the usual one, which rests on the sound waves.", "The dispersion's lines are in the reciprocal axes of the conventional cell, and run from Γ up to the wave that doubles the primitive cell. A point with * is interpolated, which is least sure for the lowest branches, and can make a real mode imaginary. At ζ = 0 the longitudinal modes have their shift for that direction. The moments make some equivalent directions unlike. Each line is only one of those, and its indices don't say which.", "The remaining notes are on the crystal's structure and ground state.", "In our tests on five chlorides and bromides, the gap in r²SCAN with a U was up to 1.5 eV too narrow.", "r²SCAN+U+rVV10 can choose the wrong magnetic order, or give one to a crystal that really has none."], "values": {"has_imaginary_modes": false, "highest_frequency_cm-1": 307, "optical_frequencies_at_gamma_cm-1": [56, 56, 56, 62, 62, 62, 75, 75, 75, 114, 114, 114, 138, 138, 138, 162, 162, 162, 190, 190, 201, 201, 201, 265, 265, 265, 297], "highest_longitudinal_frequency_at_gamma_cm-1": 305, "frequencies_at_zone_boundary_cm-1": {"L": [44, 44, 49, 49, 58, 63, 72, 78, 78, 82, 82, 94, 109, 120, 121, 152, 152, 158, 159, 159, 169, 171, 172, 181, 214, 214, 250, 250, 301, 307], "X": [49, 49, 53, 53, 55, 64, 68, 68, 69, 80, 86, 86, 117, 117, 118, 142, 142, 147, 155, 155, 167, 190, 199, 199, 201, 232, 263, 263, 268, 291]}, "dispersion_cm-1": {"(ζ, 0, 0)": {"ζ = 0": [0, 0, 0, 56, 56, 56, 62, 62, 62, 75, 75, 80, 114, 114, 114, 138, 138, 162, 162, 162, 165, 189, 190, 201, 201, 201, 265, 265, 297, 304], "ζ = 1/2*": [32, 32, 51, 56, 56, 56, 63, 68, 68, 78, 78, 96, 115, 116, 116, 141, 141, 155, 159, 159, 164, 180, 190, 200, 200, 216, 264, 264, 290, 298], "ζ = 1": [49, 49, 53, 53, 55, 64, 68, 68, 69, 80, 86, 86, 117, 117, 118, 142, 142, 147, 155, 155, 167, 190, 199, 199, 201, 232, 263, 263, 268, 291]}, "(ζ, ζ, 0)": {"ζ = 0": [0, 0, 0, 56, 56, 56, 62, 62, 62, 75, 75, 80, 114, 114, 114, 138, 138, 162, 162, 162, 165, 189, 190, 201, 201, 201, 265, 265, 297, 304], "ζ = 1/2*": [41, 43, 53, 53, 58, 60, 72, 73, 73, 78, 85, 92, 113, 117, 120, 143, 151, 157, 159, 161, 162, 171, 180, 200, 205, 214, 250, 265, 296, 299], "ζ = 1": [49, 49, 53, 53, 55, 64, 68, 68, 69, 80, 86, 86, 117, 117, 118, 142, 142, 147, 155, 155, 167, 190, 199, 199, 201, 232, 263, 263, 268, 291]}, "(ζ, ζ, ζ)": {"ζ = 0": [0, 0, 0, 56, 56, 56, 62, 62, 62, 75, 75, 80, 114, 114, 114, 138, 138, 162, 162, 162, 165, 189, 190, 201, 201, 201, 265, 265, 297, 304], "ζ = 1/4*": [29, 29, 48, 55, 55, 58, 67, 68, 68, 80, 80, 83, 112, 117, 117, 142, 142, 160, 160, 161, 167, 183, 183, 192, 207, 207, 258, 258, 299, 306], "ζ = 1/2": [44, 44, 49, 49, 58, 63, 72, 78, 78, 82, 82, 94, 109, 120, 121, 152, 152, 158, 159, 159, 169, 171, 172, 181, 214, 214, 250, 250, 301, 307]}}, "density_of_states": {"bin_width_cm-1": 20, "percent_of_modes": [0, 2, 16, 14, 8, 9, 1, 15, 7, 8, 6, 1, 3, 4, 5, 1]}, "mean_frequency_cm-1": 138, "mean_frequency_by_element_cm-1": {"Cs": 58, "Na": 164, "Fe": 189, "Cl": 152}, "debye_temperature_of_the_mean_frequency_K": 265, "widest_gap_cm-1": 18, "branch_groups": [{"branches": 12, "range_cm-1": [0, 97], "kinetic_energy_percent": {"Cs": 49, "Cl": 43}}, {"branches": 3, "range_cm-1": [109, 121], "kinetic_energy_percent": {"Cl": 99}}, {"branches": 11, "range_cm-1": [138, 232], "kinetic_energy_percent": {"Cl": 65, "Na": 25}}, {"branches": 4, "range_cm-1": [250, 307], "kinetic_energy_percent": {"Cl": 69, "Fe": 29}}], "zero_point_energy_meV_per_atom": 25.6, "vibrational_free_energy_meV_per_atom": {"50 K": 25, "100 K": 19, "200 K": -6, "298 K": -42, "600 K": -196, "1000 K": -460}, "vibrational_entropy_J_per_K_mol_atoms": {"50 K": 6.4, "100 K": 16.2, "200 K": 30.4, "298 K": 39.7, "600 K": 56.7, "1000 K": 69.4}, "isochoric_heat_capacity_J_per_K_mol_atoms": {"50 K": 10.3, "100 K": 17.9, "200 K": 22.6, "298 K": 23.8, "600 K": 24.7, "1000 K": 24.8}, "isochoric_specific_heat_at_298_K_J_per_g_K": 0.427, "mean_on_site_force_constant_N_per_m": {"Cs": 29, "Na": 38, "Fe": 139, "Cl": 59}, "rms_displacement_along_one_axis_at_298_K_Å": {"Cs": 0.143, "Na": 0.132, "Fe": 0.107, "Cl": 0.142}, "rms_displacement_along_one_axis_at_0_K_Å": {"Cs": 0.049, "Na": 0.07, "Fe": 0.047, "Cl": 0.064}}, "measured": ["Measured: highest zone-centre phonon 299.7 cm⁻¹ (single crystal, 110 K, polarised Raman scattering)."], "structure": {"cell": {"a": 10.265}, "sites": [["Cs", "8c", 0.25, 0.25, 0.25], ["Na", "4a", 0, 0, 0], ["Fe", "4b", 0.5, 0.5, 0.5], ["Cl", "24e", 0.2664, 0, 0]], "relaxed_in": "r²SCAN+U+rVV10 (U = 2.5 eV on Fe)", "starting_structure": "a measured one from the Crystallography Open Database"}, "ground_state": {"method": "r²SCAN+U+rVV10", "program": "dft", "energy_above_hull_meV_per_atom": 0, "magnetic_order": "antiferromagnetic"}, "notes_on_the_results": {"notes": ["The zone's boundary is listed only where a wave doubles the cell. The softest mode there has 73% of its kinetic energy on Cs and 21% on Cl, and moves the atoms mostly across the wavevector. Cs moves furthest.", "The forces are those of its calculated antiferromagnetic order at 0 K."]}, "run_times": {"this_property": ["r²SCAN+U+rVV10 single point, 30 runs (spin-polarised): from 15 s (20 atoms, 64 k-points) to 2.3 min (40 atoms, 32 k-points) on 16 vCPUs, summing to 19 min.", "PBEsol+U single point, 2 runs (20 atoms, spin-polarised): 10 s (36 k-points) and 20 s (72 k-points) on 4 vCPUs (AMD EPYC).", "PBEsol+U relaxation (20 atoms, 36 k-points, spin-polarised, 5 steps): 11 s on 16 vCPUs (Intel Xeon).", "PBEsol+U single point with band energies, 2 runs (20 atoms, 72 k-points, spin-polarised): 11 s (bands at 29 k-points) and 30 s (bands at 34 k-points) on 16 vCPUs (AMD EPYC).", "PBEsol+U DFPT permittivity and Born charges with their ground state (20 atoms, 36 k-points, 144-point k-mesh for the field's response in a reduced basis, spin-polarised): 3.3 min on 16 vCPUs (Intel Xeon).", "phonopy, phonon spectrum and thermal properties from given force constants (10 atoms): 3 s on 4 vCPUs (AMD EPYC).", "phonopy, phonon density of states from given force constants (10 atoms): 3 s on 4 vCPUs (AMD EPYC).", "phonopy, phonon dispersion from given force constants (10 atoms): 2 s on 4 vCPUs (AMD EPYC).", "Together these used 6.2 vCPU-hours."]}}